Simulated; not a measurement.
{"formula": "C9H13NO3", "space_group": "P2_1", "property": "refractive index and optical absorption", "method": {"name": "r²SCAN+rVV10 by independent particles, moved to HSE06's gap, without excitons, local fields, phonons or spin–orbit coupling", "program": "dft", "known_error": "In our tests on three crystals of molecules or rare-gas atoms the refractive index was 6 to 9% too high, partly because their relaxed cells are denser than the measured ones."}, "notes": ["Local fields, which are strong in a molecule or a molecular ion, would lower the index most along its bonds, and can halve the birefringence, though they hardly changed a carbonate's.", "The onsets rest on HSE06's gap, which is too narrow in such crystals, and leave out excitons, which lower a real edge and so take back much of that error, or reverse it. In our two tests, that gap lay 0.3 and 0.4 eV above the measured edge of absorption.", "Coordinates of k are in the reciprocal axes of the conventional cell.", "The remaining notes are on the crystal's structure and ground state.", "In a crystal of molecules, the gap in r²SCAN+rVV10 was typically 35 to 45% narrower than by G₀W₀ in our tests."], "structure": {"cell": {"a": 7.756, "b": 6.636, "c": 8.572, "beta": 98.31}, "sites": [["C", "2a", 0.0914, 0, 0.4492], ["C", "2a", 0.135, 0.9845, 0.7441], ["C", "2a", 0.1427, 0.9654, 0.3017], ["C", "2a", 0.1876, 0.926, 0.5873], ["C", "2a", 0.2433, 0.1648, 0.8078], ["C", "2a", 0.2973, 0.8543, 0.2964], ["C", "2a", 0.3165, 0.3739, 0.0464], ["C", "2a", 0.3357, 0.8105, 0.5788], ["C", "2a", 0.39, 0.7747, 0.4333], ["H", "2a", -0.0039, 0.0269, 0.7254], ["H", "2a", 0.0266, 0.5864, 0.5455], ["H", "2a", 0.0761, 0.348, 0.9116], ["H", "2a", 0.0836, 0.7164, 0.8338], ["H", "2a", 0.1397, 0.1402, 0.0238], ["H", "2a", 0.2381, 0.2841, 0.7196], ["H", "2a", 0.2649, 0.4287, 0.1502], ["H", "2a", 0.2653, 0.8501, 0.0669], ["H", "2a", 0.3508, 0.5007, 0.9766], ["H", "2a", 0.3787, 0.1184, 0.8391], ["H", "2a", 0.4083, 0.7463, 0.6846], ["H", "2a", 0.4313, 0.2813, 0.082], ["H", "2a", 0.5048, 0.684, 0.4258], ["O", "2a", 0.0504, 0.0294, 0.1672], ["O", "2a", 0.1663, 0.8314, 0.8608], ["O", "2a", 0.357, 0.8249, 0.1562], ["N", "2a", 0.1821, 0.2511, 0.9501]], "relaxed_in": "r²SCAN+rVV10", "starting_structure": "a measured one from the Crystallography Open Database"}, "values": {"refractive_index_at_long_wavelengths": 1.7, "electronic_permittivity": 2.9, "refractive_index_at_589_nm": 1.74, "refractive_index_at_589_nm_by_polarisation": {"along b": 1.63, "along a": 1.72, "perpendicular to the ab plane": 1.87}, "birefringence_at_long_wavelengths": 0.211, "birefringence_at_589_nm": 0.244, "abbe_number": 25, "onset_of_direct_absorption_at_1_per_μm_eV": 4.63, "onset_above_band_gap_eV": 0.03, "onset_of_direct_absorption_at_10_per_μm_eV": 4.69, "direct_absorption_at_589_nm_per_μm": 0, "efficiency_of_an_ideal_solar_cell_0.5_μm_thick_by_direct_absorption_percent": 0.0}, "ground_state": {"method": "r²SCAN+rVV10", "program": "dft", "energy_above_hull_meV_per_atom": 159, "magnetic_order": "none"}, "notes_on_the_results": {"notes": ["Every transition is moved up by 0.82 eV, which makes the least direct gap 4.63 eV, as in HSE06. The band gap in HSE06 is 4.60 eV, and without phonons nothing is absorbed between the two.", "The transition across r²SCAN+rVV10's least direct gap, at a point near k = (0.37, 0, 0.3), is weak: its Kane energy 2|p|²/m is 0.14 eV, as a mean over polarisations. The first transition at that point whose mean Kane energy is 1 eV or more lies 1.59 eV higher. But absorption is strong just above that gap, so the transition across the least direct gap doesn't describe the edge.", "The polarisations' onsets lie close together: their spread, from where one reaches 1 per μm to where all do, is 0.01 eV.", "Up to 12 eV, the mean ε₂, smoothed by 0.1 eV, has peaks of 3.3 at 4.8 eV, 3.3 at 5.4 eV, 3.7 at 6.2 eV and 1.0 at 8.6 eV."]}, "run_times": {"this_property": ["HSE06 single point with band energies (52 atoms, 18 k-points, bands at 7 k-points): 38 s on 16 vCPUs (AMD EPYC).", "r²SCAN+rVV10 single point with independent-particle optics (52 atoms, 48 k-points, 24-point k-mesh for the optics, 186 bands, k·p interpolation between the k-points): 45 s on 16 vCPUs (AMD EPYC).", "r²SCAN+rVV10 single point with independent-particle optics (52 atoms, 48 k-points, 1 k-point for the optics, 75 empty bands): 25 s on 16 vCPUs (AMD EPYC).", "Together these used 29 vCPU-minutes."]}}